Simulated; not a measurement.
{"formula": "Y2ScSe3", "space_group": "Immm", "property": "relaxed structure and formation energy", "method": {"name": "r²SCAN", "program": "dft", "known_error": "On compounds other than oxides and halides in our tests, it missed measured formation enthalpies by 0.06 eV per atom and volumes by 1.6% on average. Its competing phases and elements may have used any of our builds. Put on one zero, their energies agreed within 0.13 meV per atom in nine of ten, but about one magnetic run in fifty ended in another state."}, "notes": ["A learned potential took the relaxation's first steps, and DFT finished it. No distortion of lower symmetry was looked for, except any that an order of spins or orbitals brings, so the crystal may be unstable against one.", "The hull is built from a list of measured and predicted phases of these elements, in the same method. Most of those were relaxed by a learned potential and then loosely by DFT, which in a few left the potential's cell as it was.", "In our tests the cohesive energies of 22 transition metals missed by 0.4 eV per atom on average, and a compound carries its elements' errors in proportion.", "The states at the Fermi level are averaged over about 0.1 eV.", "A label such as Se1 counts that element's sites, in the structure's order.", "The formation energy is relative to hcp Y (ferromagnetic in r²SCAN, unlike the real metal; the moments lower that metal by about 40 meV per Y atom), hcp Sc (ferromagnetic in r²SCAN, unlike the real metal; the moments lower that metal by about 40 meV per Sc atom) and trigonal Se.", "Our list of phases has no other structure of this formula, so none was compared."], "structure": {"cell": {"a": 4.002, "b": 5.676, "c": 12.024}, "sites": [["Y", "4i", 0, 0, 0.3295], ["Sc", "2a", 0, 0, 0], ["Se", "2d", 0.5, 0, 0.5], ["Se", "4j", 0.5, 0, 0.1578]], "relaxed_in": "r²SCAN", "before_relaxation": {"source": "a calculated one from the Alexandria database", "space_group": "Immm", "cell": {"a": 4.026, "b": 5.688, "c": 12.049}, "sites": [["Y", "4i", 0, 0, 0.3283], ["Sc", "2a", 0, 0, 0], ["Se", "2d", 0.5, 0, 0.5], ["Se", "4j", 0.5, 0, 0.157]]}}, "values": {"formation_energy_eV_per_atom": -1.926, "energy_above_hull_meV_per_atom": 26, "cohesive_energy_eV_per_atom": 5.23, "band_gap_eV": 0.0, "states_at_fermi_level_per_eV_per_atom": 0.53, "unenhanced_sommerfeld_coefficient_mJ_per_K2_per_mol_of_atoms": 1.25, "density_g_per_cm3": 5.59, "volume_Å3_per_atom": 22.76, "magnetic_order": "none", "dimensions_of_bonding": 3, "is_polar": false, "nearest_neighbours_Å": {"Sc–Se": 2.76, "Y–Se": 2.84}, "neighbours": {"Y": "6 Se (2 at 2.84, 2 at 2.86 and 2 at 2.87 Å) [YSe₆ octahedron]", "Sc": "6 Se (4 at 2.76 and 2 at 2.84 Å) [ScSe₆ octahedron, angles 87 to 93°]", "Se1": "2 Sc at 2.84 Å and 4 Y at 2.86 Å", "Se2": "2 Sc at 2.76 Å and 4 Y (2 at 2.84 and 2 at 2.87 Å)"}, "shortest_distances_of_other_pairs_Å": {"Y–Sc": 3.96, "Y–Y": 3.96}, "lowest_mixture_of_other_formulas": [{"formula": "YSe", "space_group": "P6_3/mmc", "share_of_atoms": 0.667, "formation_energy_eV_per_atom": -2.01, "structure_is_from": "OQMD"}, {"formula": "ScSe", "space_group": "P6_3/mmc", "share_of_atoms": 0.333, "formation_energy_eV_per_atom": -1.836, "structure_is_by_analogy": true}], "energy_above_that_mixture_meV_per_atom": 26}, "notes_on_the_results": {"notes": ["Through its 6 Se, Y shares edges with 7 Y and 5 Sc, and corners with 4 Y (Y–Se–Y 174 to 180°) and 2 Sc. Through its 6 Se, Sc shares edges with 10 Y and 2 Sc, and corners with 4 Y and 2 Sc (Sc–Se–Sc 180°).", "The YSe in the mixture lies 3 meV per atom below a measured form, which is in space group Fm-3m (COD 1538958).", "The ScSe in the mixture lies 33 meV per atom below a measured form, which is in space group Fm-3m (COD 1537916).", "No lower state came from starting with parallel or opposed spins."]}, "run_times": {"relaxation_and_ground_state": ["The learned potential PET-MAD, first guess at the structure, which DFT may not use (6 atoms): 12 s on 4 vCPUs (AMD EPYC).", "r²SCAN single point, 11 runs: from 6 s (6 atoms, 64 k-points, spin-polarised) to 31 s (12 atoms, 120 k-points, spin-polarised, light settings) on 4 vCPUs (AMD EPYC), summing to 2.0 min.", "r²SCAN single point, 3 runs (12 atoms, spin-polarised, light settings): from 11 s (150 k-points) to 12 s (162 k-points) on 16 vCPUs (AMD EPYC), summing to 34 s.", "r²SCAN relaxation (6 atoms, 243 k-points, 4 steps): 12 s on 4 vCPUs (AMD EPYC).", "r²SCAN relaxation (6 atoms, 648 k-points, 4 steps): 9 s on 16 vCPUs (AMD EPYC).", "r²SCAN single point with band energies (6 atoms, 320 k-points, bands at 249 k-points): 8 s on 16 vCPUs (AMD EPYC).", "Together these used 23 vCPU-minutes."]}}